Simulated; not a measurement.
{"formula": "CeRu4P12", "space_group": "Im-3", "property": "formation and cohesive energy", "units": {"formation energy": "eV per atom", "cohesive energy": "eV per atom"}, "notes": ["These energies are for 0 K, without zero-point motion, and without spin–orbit coupling unless their method names it.", "The starting structure is a calculated one from the Materials Project, with 17 atoms in the primitive cell.", "Each ground state has the lowest of a few collinear magnetic orders, which needn't be the real crystal's.", "A method without structure_from relaxed the crystal itself. Its time sums all of its runs on this crystal, with any search of magnetic orders. A method with structure_from starts from that ground state, whose runs its time leaves out, and so does one with relaxed_again_from, which then relaxes the crystal by its own method. Runs on elements and free atoms, which many crystals share, are mostly left out too. Machines differ, so like runs' times can differ severalfold. K-points are counted before symmetry."], "calculated": {"the local density approximation": [{"method": "LDA", "program": "our DFT code", "notes": ["Its PAW files were made for PBE, and in tests two programs' LDA formation energies typically differed by 0.01 eV per atom, and by 0.02 in oxides."], "values": {"formation energy": -0.79}, "magnetic_order": "none", "vCPU_hours": 0.2, "longest_run": "Our DFT code, LDA single point (34 atoms, 32 k-points, spin-polarised, light settings): 41 s on 4 vCPUs (Intel Xeon)"}], "GGAs": [{"method": "AM05", "program": "VASP 6.6.1", "values": {"formation energy": -0.772}, "magnetic_order": "none"}, {"method": "BLYP", "program": "our DFT code", "values": {"formation energy": -0.566}, "magnetic_order": "antiferromagnetic", "vCPU_hours": 2.7, "longest_run": "Our DFT code, BLYP single point with band energies (34 atoms, 108 k-points, bands at 2 k-points, spin-polarised): 2.2 min on 16 vCPUs (AMD EPYC)"}, {"method": "PBE", "program": "VASP 6.6.1", "values": {"formation energy": -0.71}, "magnetic_order": "none"}, {"method": "PBE", "program": "our DFT code", "values": {"formation energy": -0.712}, "magnetic_order": "none", "vCPU_hours": 0.2, "longest_run": "Our DFT code, PBE relaxation (17 atoms, 5×5×5 k-mesh, 5 steps): 31 s on 4 vCPUs (Intel Xeon)"}, {"method": "PBEsol", "program": "our DFT code", "values": {"formation energy": -0.777}, "magnetic_order": "none", "vCPU_hours": 0.22, "longest_run": "Our DFT code, PBEsol single point (34 atoms, 3×3×3 k-mesh, spin-polarised, light settings): 36 s on 4 vCPUs (Intel Xeon)"}, {"method": "PBEsol", "program": "VASP 6.6.1", "values": {"formation energy": -0.774}, "magnetic_order": "none"}, {"method": "revPBE", "program": "our DFT code", "values": {"formation energy": -0.667}, "magnetic_order": "none", "vCPU_hours": 0.35, "longest_run": "Our DFT code, revPBE relaxation (17 atoms, 5×5×5 k-mesh, 5 steps): 45 s on 4 vCPUs (Intel Xeon)"}, {"method": "RPBE", "program": "our DFT code", "values": {"formation energy": -0.651}, "magnetic_order": "none", "vCPU_hours": 0.55, "longest_run": "Our DFT code, RPBE single point (34 atoms, 3×3×3 k-mesh, spin-polarised, light settings): 52 s on 16 vCPUs (AMD EPYC)"}], "GGAs with dispersion forces": [{"method": "BEEF-vdW", "program": "VASP 6.6.1", "values": {"formation energy": -0.654}, "magnetic_order": "none, undecided"}, {"method": "optB86b-vdW", "program": "VASP 6.6.1", "values": {"formation energy": -0.717}, "magnetic_order": "none"}, {"method": "optB88-vdW", "program": "VASP 6.6.1", "values": {"formation energy": -0.682}, "magnetic_order": "none"}, {"method": "PBE+D3", "program": "our DFT code", "values": {"formation energy": -0.784}, "magnetic_order": "none", "vCPU_hours": 0.24, "longest_run": "Our DFT code, PBE+D3 relaxation (17 atoms, 5×5×5 k-mesh, 5 steps): 42 s on 4 vCPUs (Intel Xeon)"}, {"method": "rev-vdW-DF2", "program": "VASP 6.6.1", "values": {"formation energy": -0.718}, "magnetic_order": "none"}, {"method": "revPBE+D3", "program": "our DFT code", "values": {"formation energy": -0.821}, "magnetic_order": "none", "vCPU_hours": 0.21, "longest_run": "Our DFT code, revPBE+D3 single point (34 atoms, 32 k-points, spin-polarised, light settings): 41 s on 4 vCPUs (Intel Xeon)"}, {"method": "rVV10", "program": "VASP 6.6.1", "values": {"formation energy": -0.627}, "magnetic_order": "none"}, {"method": "vdW-DF-cx", "program": "VASP 6.6.1", "values": {"formation energy": -0.74}, "magnetic_order": "none"}, {"method": "vdW-DF3-opt2", "program": "VASP 6.6.1", "values": {"formation energy": -0.724}, "magnetic_order": "none"}], "meta-GGAs": [{"method": "OFR2", "program": "VASP 6.6.1", "notes": ["In our tests this functional took one or more elements, which it isn't run on, to energies that seem too low by over 0.1 eV per atom. A compound could do the same."], "values": {"formation energy": -0.733}, "magnetic_order": "none"}, {"method": "revTPSS", "program": "VASP 6.6.1", "notes": ["In our tests this functional took one or more elements, which it isn't run on, to energies that seem too low by over 0.1 eV per atom. A compound could do the same."], "values": {"formation energy": -0.684}, "magnetic_order": "none"}, {"method": "r²SCAN", "program": "our DFT code", "values": {"formation energy": -0.773, "cohesive energy": 4.88}, "magnetic_order": "antiferromagnetic, undecided", "vCPU_hours": 4.1, "longest_run": "Our DFT code, r²SCAN single point with band energies (34 atoms, 5×5×5 k-mesh, bands at 32 k-points, spin-polarised): 3.4 min on 16 vCPUs (AMD EPYC)"}, {"method": "r²SCAN+D3", "program": "our DFT code", "values": {"formation energy": -0.81}, "magnetic_order": "antiferromagnetic, undecided", "vCPU_hours": 3.2, "longest_run": "Our DFT code, r²SCAN+D3 relaxation (17 atoms, 6×6×6 k-mesh, spin-polarised, 5 steps): 3.1 min on 16 vCPUs (Intel Xeon)"}, {"method": "r²SCAN+D4", "program": "our DFT code", "values": {"formation energy": -0.803}, "magnetic_order": "antiferromagnetic, undecided", "vCPU_hours": 3.1, "longest_run": "Our DFT code, r²SCAN+D4 single point with band energies (34 atoms, 5×5×5 k-mesh, bands at 23 k-points, spin-polarised): 3.6 min on 16 vCPUs (Intel Xeon)"}, {"method": "r²SCAN+rVV10", "program": "our DFT code", "values": {"formation energy": -0.785, "cohesive energy": 5.12}, "magnetic_order": "antiferromagnetic, undecided", "vCPU_hours": 3.6, "longest_run": "Our DFT code, r²SCAN+rVV10 single point (17 atoms, 32 k-points, spin-polarised): 4.2 min on 4 vCPUs (Intel Xeon)"}, {"method": "r²SCAN-L", "program": "VASP 6.6.1", "notes": ["In our tests this functional took one or more elements, which it isn't run on, to energies that seem too low by over 0.1 eV per atom. A compound could do the same."], "values": {"formation energy": -0.695}, "magnetic_order": "none"}, {"method": "SCAN", "program": "VASP 6.6.1", "values": {"formation energy": -0.764}, "magnetic_order": "antiferromagnetic, undecided"}], "hybrid functionals": [{"method": "B3LYP", "program": "our DFT code", "notes": ["Elemental Ce has several states of the f electrons in B3LYP, and we haven't checked that the lowest is found. So a formation energy is less sure than usual."], "values": {"formation energy": -0.712}, "magnetic_order": "antiferromagnetic, undecided", "vCPU_hours": 35, "longest_run": "Our DFT code, B3LYP relaxation (34 atoms, 16 k-points, spin-polarised, 6 steps): 17 min on 16 vCPUs (AMD EPYC)", "notes_on_the_results": {"notes": ["Its formation energy is from double hcp Ce (space group P6_3/mmc, ferromagnetic in the lowest state that our search found in B3LYP; B3LYP puts this form 18 meV per atom lower than fcc Ce), hcp Ru (space group P6_3/mmc) and black P (space group Cmce; measured enthalpies usually start from red P or else from white P, which lies higher)."]}}, {"method": "HSE06", "program": "our DFT code", "notes": ["Elemental Ce has several states of the f electrons in HSE06, and we haven't checked that the lowest is found. So a formation energy is less sure than usual."], "values": {"formation energy": -0.863}, "magnetic_order": "antiferromagnetic, undecided", "vCPU_hours": 35, "longest_run": "Our DFT code, HSE06 single point (34 atoms, 16 k-points, spin-polarised): 42 min on 16 vCPUs (Intel Xeon)", "notes_on_the_results": {"notes": ["Its formation energy is from distorted fcc Ce (space group I4/mmm, ferromagnetic in the lowest state that our search found in HSE06), hcp Ru (space group P6_3/mmc) and black P (space group Cmce; measured enthalpies usually start from red P or else from white P, which lies higher)."]}}, {"method": "HSE06+D3", "program": "our DFT code", "notes": ["Elemental Ce has several states of the f electrons in HSE06+D3, and we haven't checked that the lowest is found. So a formation energy is less sure than usual."], "values": {"formation energy": -0.956}, "magnetic_order": "antiferromagnetic, undecided", "vCPU_hours": 30, "longest_run": "Our DFT code, HSE06+D3 relaxation (34 atoms, 16 k-points, spin-polarised, 5 steps): 27 min on 16 vCPUs (Intel Xeon)", "notes_on_the_results": {"notes": ["Its formation energy is from distorted fcc Ce (space group I4/mmm, ferromagnetic in the lowest state that our search found in HSE06+D3), hcp Ru (space group P6_3/mmc) and black P (space group Cmce; measured enthalpies usually start from red P or else from white P, which lies higher)."]}}, {"method": "HSEsol", "program": "our DFT code", "notes": ["Elemental Ce has several states of the f electrons in HSEsol, and we haven't checked that the lowest is found. So a formation energy is less sure than usual."], "values": {"formation energy": -0.909}, "magnetic_order": "antiferromagnetic, undecided", "vCPU_hours": 42, "longest_run": "Our DFT code, HSEsol single point with band energies (34 atoms, 3×3×3 k-mesh, bands at 4 k-points, spin-polarised): 38 min on 32 vCPUs (Intel Xeon)", "notes_on_the_results": {"notes": ["Its formation energy is from fcc Ce (space group Fm-3m, ferromagnetic in the lowest state that our search found in HSEsol), hcp Ru (space group P6_3/mmc) and black P (space group Cmce; measured enthalpies usually start from red P or else from white P, which lies higher)."]}}, {"method": "PBE0", "program": "our DFT code", "notes": ["Elemental Ce has several states of the f electrons in PBE0, and we haven't checked that the lowest is found. So a formation energy is less sure than usual."], "values": {"formation energy": -0.877}, "magnetic_order": "antiferromagnetic, undecided", "vCPU_hours": 29, "longest_run": "Our DFT code, PBE0 relaxation (34 atoms, 16 k-points, spin-polarised, 5 steps): 14 min on 16 vCPUs (AMD EPYC)", "notes_on_the_results": {"notes": ["Its formation energy is from double hcp Ce (space group P6_3/mmc, ferromagnetic in the lowest state that our search found in PBE0; PBE0 puts this form 16 meV per atom lower than fcc Ce), hcp Ru (space group P6_3/mmc) and black P (space group Cmce; measured enthalpies usually start from red P or else from white P, which lies higher)."]}}, {"method": "r²SCAN0", "program": "our DFT code", "notes": ["Elemental Ce has several states of the f electrons in r²SCAN0, and we haven't checked that the lowest is found. So a formation energy is less sure than usual."], "values": {"formation energy": -0.919}, "magnetic_order": "antiferromagnetic, undecided", "vCPU_hours": 35, "longest_run": "Our DFT code, r²SCAN0 relaxation (34 atoms, 16 k-points, spin-polarised, 5 steps): 23 min on 16 vCPUs (Intel Xeon)", "notes_on_the_results": {"notes": ["Its formation energy is from distorted fcc Ce (space group I4/mmm, ferromagnetic in the lowest state that our search found in r²SCAN0), hcp Ru (space group P6_3/mmc) and black P (space group Cmce; measured enthalpies usually start from red P or else from white P, which lies higher)."]}}, {"method": "r²SCANh", "program": "our DFT code", "notes": ["Elemental Ce has several states of the f electrons in r²SCANh, and we haven't checked that the lowest is found. So a formation energy is less sure than usual."], "values": {"formation energy": -0.834}, "magnetic_order": "antiferromagnetic, undecided", "vCPU_hours": 43, "longest_run": "Our DFT code, r²SCANh relaxation (34 atoms, 16 k-points, spin-polarised, 4 steps): 57 min on 16 vCPUs (Intel Xeon)", "notes_on_the_results": {"notes": ["Its formation energy is from double hcp Ce (space group P6_3/mmc, ferrimagnetic in the lowest state that our search found in r²SCANh; r²SCANh puts this form 228 meV per atom lower than fcc Ce), hcp Ru (space group P6_3/mmc) and black P (space group Cmce; measured enthalpies usually start from red P or else from white P, which lies higher)."]}}]}, "without_a_value": [{"methods": ["r²SCAN in ABINIT"], "why": "Our set-up doesn't run it."}], "notes_on_the_results": {"notes_on_several_methods": [{"methods": ["LDA", "AM05", "BLYP", "PBE", "PBEsol", "revPBE", "RPBE", "BEEF-vdW", "optB86b-vdW", "optB88-vdW", "PBE+D3", "rev-vdW-DF2", "revPBE+D3", "rVV10", "vdW-DF-cx", "vdW-DF3-opt2", "OFR2", "revTPSS", "r²SCAN", "r²SCAN+D3", "r²SCAN+D4", "r²SCAN+rVV10", "r²SCAN-L", "SCAN"], "note": "Its formation energy is from fcc Ce (space group Fm-3m), hcp Ru (space group P6_3/mmc) and black P (space group Cmce; measured enthalpies usually start from red P or else from white P, which lies higher)."}]}}